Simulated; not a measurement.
{"formula": "Li2Ga7", "space_group": "Cm", "property": "Bader charges", "method": {"name": "r²SCAN, with Bader's analysis of the density", "program": "our DFT code", "known_error": "In our tests on over 100 crystals, our DFT code's and VASP's mean charges of an element differed by 0.01 e in the median, and by about 0.3 e at most, in perchlorates, where our DFT code's match a calculation with all the electrons."}, "notes": ["Sites are numbered by element in the order of the structure's list, and are given only where an element's atoms differ by 0.05 e or more.", "A Bader charge is not an oxidation state: in a salt it's usually smaller, and in an alloy it also counts how the atoms share the space.", "Our own script averages the atoms' charges, and gives any maximum of the density on a bond between two like atoms of a non-metal or metalloid to those atoms."], "caution": "The crystal's structure or ground state is in some doubt; see the notes after the results.", "values": {"mean_charges_e": {"Li": 0.88, "Ga": -0.25}, "charges_of_unlike_sites_e": {"Ga1": -0.09, "Ga2": -0.28, "Ga3": -0.19, "Ga4": -0.1, "Ga5": -0.25, "Ga6": -0.28, "Ga7": -0.24, "Ga8": -0.33, "Ga9": -0.33, "Ga10": -0.26}, "mean_basin_volumes_Å3": {"Li": 4.0, "Ga": 23.1}}, "structure": {"cell": {"a": 12.177, "b": 8.37, "c": 7.361, "beta": 114.98}, "sites": [["Li", "2a", 0, 0, 0], ["Li", "2a", 0.2366, 0, 0.8625], ["Li", "4b", 0.3096, 0.3, 0.486], ["Ga", "2a", 0.0403, 0, 0.4451], ["Ga", "2a", 0.2089, 0, 0.3044], ["Ga", "2a", 0.4239, 0, 0.5625], ["Ga", "2a", 0.6096, 0, 0.2023], ["Ga", "2a", 0.6333, 0, 0.548], ["Ga", "2a", 0.8239, 0, 0.1822], ["Ga", "4b", 0.0632, 0.2408, 0.6643], ["Ga", "4b", 0.176, 0.2433, 0.0782], ["Ga", "4b", 0.2846, 0.3379, 0.8588], ["Ga", "4b", 0.4541, 0.1582, 0.889]], "relaxed_in": "r²SCAN", "starting_structure": "a calculated one from the Materials Project"}, "ground_state": {"method": "r²SCAN", "program": "our DFT code", "energy_above_hull_meV_per_atom": 0, "magnetic_order": "none"}, "notes_on_the_results": {"notes": ["The remaining notes are on the crystal's structure and ground state.", "The crystal's relaxation moved far from the starting structure.", "In r²SCAN, a gap as narrow as this crystal's is often half the real one, or less."]}, "run_times": {"this_property": ["Our DFT code, r²SCAN single point with Bader charges (18 atoms, 5×5×5 k-mesh): 34 s on 16 vCPUs (Intel Xeon)."]}}